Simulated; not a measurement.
{"formula": "Ni2FeGeO6", "space_group": "P1", "property": "magnetic ordering temperature, exchange couplings and magnons", "method": {"name": "r²SCAN+U (U = 2.4 eV on Ni and 2.5 eV on Fe) fit to collinear orders' energies, with a classical Monte Carlo", "program": "The DFT code and UppASD 6.0.2", "known_error": "On oxides and fluorides with a U it was mostly too low, and came within a quarter of the measured ordering temperature for 7 of 9 in our first test but only 1 of 11 in a second, where it gave 0.1 to 2 times the measured one, and it was far too high for a ferromagnetic iodide."}, "notes": ["The couplings are from the energies of collinear orders, with the relaxed crystal held. 27 runs were made, in cells of up to 20 atoms. The k-meshes have 96 to 210 points.", "The magnons are from linear spin-wave theory without anisotropy.", "The Curie–Weiss temperature is much rougher than an ordering temperature, and can have the wrong sign where couplings compete.", "A coupling's neighbours are the number of such pairs that an atom of its first site has, on average.", "With a U the couplings and magnons may still be too strong. Classical spins order too low, which can hide that in the temperature.", "An element's sites are numbered as they come in the structure.", "The remaining notes are on the crystal's structure and ground state.", "In our tests on oxides, the gap in r²SCAN with a U missed measured ones by 0.5 eV on average, and was about as often too wide as too narrow.", "r²SCAN+U can choose the wrong magnetic order, or give one to a crystal that really has none."], "caution": "Some of these results are doubtful; see the notes after them.", "structure": {"cell": {"a": 4.903, "b": 4.94, "c": 5.297, "alpha": 62.76, "beta": 89.77, "gamma": 61.31}, "sites": [["Ni", "1a", 0, 0, 0], ["Ni", "1a", 0.4908, 0.0209, 0.4693], ["Fe", "1a", 0.2074, 0.5914, 0.6063], ["Ge", "1a", 0.6923, 0.6103, 0.0765], ["O", "1a", 0.0664, 0.1421, 0.2629], ["O", "1a", 0.2937, 0.1032, 0.7978], ["O", "1a", 0.4214, 0.5109, 0.2845], ["O", "1a", 0.5954, 0.512, 0.7916], ["O", "1a", 0.798, 0.797, 0.2692], ["O", "1a", 0.9008, 0.8094, 0.7978]], "relaxed_in": "r²SCAN+U (U = 2.4 eV on Ni and 2.5 eV on Fe)", "starting_structure": "a calculated one from the Alexandria database"}, "values": {"neel_temperature_K": 103, "mean_field_temperature_K": 168, "curie_weiss_temperature_K": 4.8, "model_keeps_the_order": true, "magnon_bandwidth_meV": 131, "fastest_magnon_speed_km_per_s": 4.0, "slowest_magnon_speed_km_per_s": 2.9, "mean_spins_with_what_they_induce_μB": {"Ni1": 1.0, "Ni2": 2.0, "Fe": 5.0}, "chief_couplings": [{"pair": "Ni1–Fe", "distance_Å": 2.75, "neighbours": 1, "spins": "parallel", "J_meV": 2.9}, {"pair": "Ni1–Fe", "distance_Å": 3.36, "neighbours": 1, "spins": "parallel", "J_meV": 2.1}, {"pair": "Ni1–Fe", "distance_Å": 3.4, "neighbours": 1, "spins": "opposed", "J_meV": -19.0}, {"pair": "Ni2–Fe", "distance_Å": 2.89, "neighbours": 1, "spins": "parallel", "J_meV": 3.4}, {"pair": "Ni2–Fe", "distance_Å": 2.92, "neighbours": 1, "spins": "opposed", "J_meV": 3.2}, {"pair": "Ni2–Fe", "distance_Å": 3.91, "neighbours": 1, "spins": "opposed", "J_meV": -1.5}, {"pair": "Ni1–Ni2", "distance_Å": 3.52, "neighbours": 1, "spins": "parallel", "J_meV": 3.5}, {"pair": "Ni1–Ni2", "distance_Å": 3.54, "neighbours": 1, "spins": "parallel", "J_meV": 4.4}, {"pair": "Ni1–Ni2", "distance_Å": 3.7, "neighbours": 1, "spins": "parallel", "J_meV": 10.0}, {"pair": "Ni1–Ni2", "distance_Å": 3.7, "neighbours": 1, "spins": "parallel", "J_meV": 8.9}, {"pair": "Ni1–Ni2", "distance_Å": 3.82, "neighbours": 1, "spins": "opposed", "J_meV": -8.2}]}, "ground_state": {"method": "r²SCAN+U", "program": "dft", "energy_above_hull_meV_per_atom": 69, "magnetic_order": "antiferromagnetic"}, "notes_on_the_results": {"notes": ["They are fitted to E = −Σ J e·e over pairs of unit vectors, so a positive J favours parallel spins. There are 16 couplings, out to 4.9 Å, which take in those of longer bonds. Of the couplings, 5 are too small to tell from none, and taken as none. The fit has no separate term for one bond within that reach, at 4.90 Å, so its coupling is either missing or taken in by others. The fit misses the energies by 0.45 meV per spin, where those energies span 39 meV per spin. So large a misfit could hide weak couplings that matter, so the results are rough.", "All of one atom's couplings add up to: Ni1 +59.1, Ni2 +36.7, Fe +25.8 meV. In such a sum each counts as positive where it favours this order. In the model, parallel spins lie 17 meV per spin above this order, with the structure held.", "In the model this order is stable against every small turn, so no spiral, canting or other order lies lower.", "With the same couplings, quantum spins that all had one S would have mean-field and Curie–Weiss temperatures (S + 1)/S times as large as these classical ones. But the model's moments differ in size, and if the real spins do too, no such factor holds."]}, "run_times": {"this_property": ["r²SCAN+U single point, 27 runs (spin-polarised): from 16 s (10 atoms, 210 k-points) to 40 s (20 atoms, 108 k-points) on 16 vCPUs (AMD EPYC), summing to 11 min.", "UppASD, classical Heisenberg Monte Carlo temperature scan with the model's ground state and spin waves (6 spins and 22 couplings per cell, supercells of some thousands of spins): 24 s on 16 vCPUs (AMD EPYC).", "Together these used 3.0 vCPU-hours."]}}